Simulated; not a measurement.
{"material": "amorphous La₂O₃", "defect": "holes trapped by the film itself, singly and as a closed-shell pair", "method": "These results are calculated by density functional theory, in the hybrid HSE06 unless a key names another functional. The film is modelled by 6 periodic cells, with no surface, which were chosen from 9 for a low energy and a wide gap. First the learned potential PET-MAD-S 1.6 quenched them from the melt at about 400 K/ps, with springs to keep hot anions from pairing. r²SCAN then aged each by keeping whichever of over 100 local disturbances lowered it, and r²SCAN+rVV10 relaxed it to zero stress. Plain r²SCAN then relaxed its atoms once more. Each site is one cell, with the deepest trap that was found in it at each charge. A pair can lie elsewhere than a single carrier, or switch several bonds, so U needn't be one trap's. Our plane-wave PAW DFT code relaxed each charge at fixed volume and spin, first in r²SCAN (500 eV) from distorted starts and from the neighbouring charges' structures, and then in HSE06 (450 eV) from the best of those, at Γ. Spin–orbit coupling and zero-point motion are left out. Charged cells have Kumagai and Oba's correction, and vertical levels that of Gake et al., both in our own code, with the film's dielectric constants from perturbation theory in r²SCAN, at Γ in one to three of its cells.", "known_error": "In our tests, mostly on vacancies, H and main-group guests in oxides and nitrides, a site's thermodynamic level in HSE06 moved by 0.05 eV in VASP at the same structures (root mean square), by 0.2 in a cell four times as large, and by 0.2 with 60% more starts, which moved a mean of six sites by 0.1. Most hardly moved, and a few by 1 eV or more. Those starts moved HSE06's vertical levels by 0.4 eV, and formation energies in both HSE06 and r²SCAN by 0.2, apart from two sites in Si₃N₄. Where we compared them, HSE06's gaps of such cells lay from about 1.5 eV under measured ones (SiO₂ and AlN) to about 1 over (Nb₂O₅), so whether a level near an edge is in a real film's gap isn't settled.", "check_against_measurements": "In HSE06, eleven vertical levels in amorphous oxides were 0.9 eV from measured absorption, photoemission and detrapping energies (root mean square), which misses our bar of 0.6, though an absorption also has the attraction that these leave out. The error in a change was 1.2 eV, against 2.1 for predicting none. HSE06's thermodynamic levels in two silicate glasses failed against redox potentials in melts: under 80% of pairs were in order, and changes were worse than predicting none. A melt compensates each charge and these cells don't, and the errors follow the defect's charge, by about 1 eV for each unit.", "definitions": "A level is the Fermi level at which two relaxed charges are equal in energy, whatever barrier lies between them. A vertical level keeps the atoms of its first charge, and has no attraction between electron and hole. Each method's edges are its own highest filled and lowest empty levels of the same cell with nothing added. They can be tail states, and they and the film's own traps can lie on the miscoordinated atoms that a fast quench leaves. U is the level at which a charge gains an electron less that at which it loses one. A carrier counts as spread if under about half of it lies in a sphere of 15 atoms' volume. So small a cell can't hold a shallow, hydrogen-like state. A state with no unpaired electron is spin-restricted. Each method has its own state of each charge, which is the lowest that it found, except that one with a spread carrier has to be 0.7 eV lower to count. Charges that weren't tried can be lower, as the film itself can trap further carriers. A bond is any contact within 0.45 Å of the covalent radii's sum that no third atom bridges at over 80°. An atom's spin or share is that in its Voronoi cell.", "charges_tried": ["+2", "+1", "0"], "site": "5 of 6", "the_host_cells_atoms_by_number_of_bonds_in_r2scan": {"La": {"5": 8, "6": 17, "7": 15, "8": 2}, "O": {"3": 3, "4": 47, "5": 12, "6": 1}}, "structure_before_relaxing_made_from_the_r2scan_host": {"lattice_angstrom": [[12.421, 0.421, 0.186], [0.425, 12.312, 0.241], [0.185, 0.238, 12.143]], "positions_angstrom": {"La1": [4.16, 7.69, 5.84], "La2": [9.65, 11.9, 9.86], "La3": [10.95, 7.91, 4.19], "La4": [7.41, 8.99, 4.88], "La5": [1.46, 9.87, 4.12], "La6": [0.98, 8.54, 7.6], "La7": [1.62, 6.64, 2.17], "La8": [3.49, 9.17, 10.96], "La9": [10.35, 8.55, 9.67], "La10": [2.48, 11.75, 0.96], "La11": [3.89, 10.97, 7.68], "La12": [0.43, 1.17, 6.45], "La13": [2.88, 1.97, 9.9], "La14": [11.09, 0.85, 3.43], "La15": [5.96, 11.67, 10.76], "La16": [8.38, 11.49, 2.75], "La17": [4.83, 6.02, 12.04], "La18": [8.47, 5.75, 6.68], "La19": [6.52, 2.39, 9.13], "La20": [6.88, 8.6, 8.55], "La21": [10.77, 6.17, 0.32], "La22": [4.8, 8.68, 2.32], "La23": [4.47, 5.54, 8.35], "La24": [11.04, 4.44, 4.1], "La25": [4.81, 12.5, 3.65], "La26": [1.34, 4.95, 6.2], "La27": [11.62, 10.38, 1.04], "La28": [1.58, 5.58, 10.2], "La29": [1.01, 11.6, 9.94], "La30": [7.2, 2.44, 3.92], "La31": [7.65, 8.65, 12.23], "La32": [7.83, 6.08, 2.73], "La33": [10.48, 10.85, 6.29], "La34": [9.29, 2.31, 6.63], "La35": [1.57, 3.12, 1.08], "La36": [8.09, 5.39, 10.48], "La37": [11.13, 4.41, 8.86], "La38": [4.08, 2.4, 6.28], "La39": [5.24, 2.47, 0.69], "La40": [7.07, 12.0, 6.69], "La41": [11.02, 2.14, 12.18], "La42": [4.62, 4.96, 3.65], "O43": [3.0, 7.71, 3.79], "O44": [6.21, 4.19, 10.94], "O45": [0.93, 1.55, 11.61], "O46": [8.65, 6.51, 12.48], "O47": [6.22, 6.57, 7.38], "O48": [10.91, 5.13, 6.61], "O49": [0.17, 11.58, 5.33], "O50": [8.94, 6.93, 8.77], "O51": [10.26, 6.12, 2.58], "O52": [5.58, 9.43, 6.55], "O53": [8.47, 3.92, 8.38], "O54": [4.4, 3.28, 8.46], "O55": [2.92, 3.92, 11.28], "O56": [3.86, 4.99, 5.91], "O57": [12.84, 6.0, 4.26], "O58": [6.54, 7.21, 10.6], "O59": [2.16, 9.82, 9.03], "O60": [6.74, 2.1, 6.32], "O61": [6.37, 0.97, 2.03], "O62": [1.81, 2.81, 5.64], "O63": [5.86, 7.16, 4.21], "O64": [1.36, 10.24, 11.85], "O65": [5.23, 9.75, 0.22], "O66": [5.13, 9.86, 9.39], "O67": [8.86, 0.67, 4.42], "O68": [4.46, 12.48, 5.9], "O69": [12.52, 8.84, 2.68], "O70": [11.47, 10.37, 8.65], "O71": [3.43, 11.86, 10.85], "O72": [0.65, 5.27, 0.39], "O73": [5.96, 6.87, 1.39], "O74": [3.56, 6.82, 10.21], "O75": [2.58, 9.47, 6.21], "O76": [9.76, 10.01, 4.17], "O77": [1.96, 0.55, 8.1], "O78": [4.83, 2.62, 4.08], "O79": [1.05, 4.01, 8.54], "O80": [11.15, 2.11, 8.19], "O81": [6.52, 4.14, 2.39], "O82": [6.75, 11.35, 4.43], "O83": [8.04, 13.15, 10.68], "O84": [10.39, 4.28, 11.19], "O85": [0.61, 11.32, 2.32], "O86": [4.95, 1.61, 10.93], "O87": [12.11, 9.07, 5.85], "O88": [11.63, 2.87, 2.13], "O89": [8.2, 9.97, 10.22], "O90": [8.64, 4.17, 4.69], "O91": [7.45, 9.22, 2.36], "O92": [10.29, 12.47, 1.75], "O93": [10.29, 8.6, -0.15], "O94": [3.28, 4.7, 1.86], "O95": [2.38, 6.64, 7.57], "O96": [11.16, 2.42, 5.19], "O97": [3.21, 1.4, 1.52], "O98": [11.44, 12.35, 11.29], "O99": [5.79, 12.6, 8.54], "O100": [9.22, 12.53, 7.67], "O101": [3.27, 7.61, 0.82], "O102": [3.46, 10.71, 2.91], "O103": [8.82, 7.14, 4.86], "O104": [11.84, 6.82, 9.96], "O105": [8.43, 9.8, 6.94]}}, "gap_in_hse06_ev": 4.7, "gap_in_r2scan_ev": 3.69, "levels": [{"charges": "+2/+1", "above_valence_edge_in_hse06_ev": 1.79, "below_conduction_edge_in_hse06_ev": 2.9, "above_valence_edge_in_r2scan_ev": 0.89}, {"charges": "+1/0", "above_valence_edge_in_hse06_ev": 0.99, "below_conduction_edge_in_hse06_ev": 3.71, "above_valence_edge_in_r2scan_ev": 0.31}, {"charges": "+2/0", "above_valence_edge_in_hse06_ev": 1.39, "below_conduction_edge_in_hse06_ev": 3.31, "above_valence_edge_in_r2scan_ev": 0.6}], "vertical_levels": [{"from_charge": "+1", "to_charge": "0", "above_valence_edge_in_hse06_ev": 2.76, "below_conduction_edge_in_hse06_ev": 1.93}], "u_by_charge_in_hse06_ev": {"+1": -0.81}, "gained_by_the_glass_itself_in_hse06_ev": 0.25, "gained_by_the_glass_itself_in_r2scan_ev": 0.31, "states_in_hse06": [{"charge": "+2", "unpaired_electrons": 0, "carriers": "bound", "lowest_of_the_charges_tried_at_fermi_levels": "below 1.39 eV", "correction_included_in_hse06_ev": 0.22, "new_bonds_between_anions": ["O76–O91 at 1.47 Å"], "trapped_pairs": [{"what": "two holes, in a new bond", "mainly_on": [{"atom": "O76", "bonds": "O at 1.47, La at 2.59, La at 2.73, La at 2.74, La at 3.05 Å"}, {"atom": "O91", "bonds": "O at 1.47, La at 2.67, La at 2.68, La at 2.74, La at 3.12 Å"}]}], "other_minima": [{"uncorrected_energy_over_this_in_hse06_ev": 0.1, "unpaired_electrons": 0}], "unpaired_electrons_tried_in_either_method": [0], "starts": {"HSE06": 2, "r²SCAN": 43}, "largest_force_ev_per_angstrom": 0.008, "relaxed_positions_of_atoms_that_moved_over_0.15_angstrom": {"La2": [9.36, 11.9, 9.95], "La7": [1.79, 6.72, 2.23], "La8": [3.16, 9.05, 10.86], "La9": [10.48, 8.44, 9.57], "La10": [2.19, 11.83, 0.91], "La12": [0.43, 1.07, 6.31], "La13": [2.48, 2.18, 9.67], "La14": [10.76, 0.8, 3.43], "La15": [5.91, 11.52, 10.94], "La16": [7.99, 11.55, 2.15], "La17": [5.16, 6.24, 12.19], "La19": [6.37, 2.22, 9.03], "La21": [10.75, 5.92, 0.47], "La22": [4.74, 9.18, 2.04], "La25": [4.7, 12.59, 3.56], "La27": [11.6, 10.1, 0.96], "La28": [1.61, 5.64, 10.34], "La29": [0.58, 11.63, 9.78], "La30": [7.37, 2.45, 3.31], "La31": [8.05, 8.53, 12.16], "La33": [10.51, 10.86, 6.51], "La34": [9.11, 2.28, 6.55], "La35": [1.55, 3.25, 1.27], "La36": [8.11, 5.23, 10.44], "La37": [11.14, 4.11, 8.78], "La38": [4.17, 2.47, 6.16], "La39": [4.87, 2.39, 0.3], "La40": [7.09, 12.07, 6.55], "La41": [10.9, 2.11, 12.27], "O43": [3.12, 7.98, 3.68], "O44": [6.05, 4.2, 10.79], "O45": [0.74, 1.18, 11.17], "O46": [8.66, 6.22, 12.56], "O47": [6.34, 6.55, 7.55], "O48": [10.82, 4.89, 6.6], "O49": [0.03, 11.54, 5.26], "O50": [9.16, 6.71, 8.82], "O55": [2.77, 3.73, 11.4], "O58": [6.72, 7.24, 10.67], "O59": [2.07, 9.99, 8.97], "O60": [6.64, 2.08, 6.66], "O61": [6.03, 0.99, 1.84], "O63": [6.02, 7.03, 4.33], "O64": [1.24, 10.32, 11.67], "O65": [6.8, 10.25, 0.7], "O66": [4.97, 9.76, 9.56], "O67": [8.54, 0.69, 4.67], "O68": [4.67, 12.49, 5.9], "O70": [11.4, 10.5, 8.67], "O71": [4.1, 10.67, 12.28], "O73": [6.22, 7.41, 1.47], "O74": [3.67, 6.64, 10.3], "O76": [9.52, 10.16, 3.71], "O78": [5.11, 2.64, 4.05], "O80": [11.29, 1.91, 8.18], "O81": [6.47, 4.32, 2.17], "O82": [6.35, 10.76, 3.63], "O83": [7.77, 13.16, 10.91], "O85": [0.16, 11.38, 2.11], "O86": [4.41, 1.3, 10.76], "O89": [8.37, 9.79, 10.1], "O90": [8.6, 4.14, 4.53], "O91": [9.46, 9.33, 2.49], "O92": [9.55, 13.5, 2.0], "O93": [10.38, 8.21, -0.25], "O95": [2.62, 6.74, 7.43], "O96": [11.08, 2.3, 5.14], "O97": [3.01, 1.45, 1.55], "O98": [11.06, 12.18, 11.53], "O99": [6.11, 12.22, 8.58], "O101": [3.41, 7.63, 0.77], "O102": [3.15, 10.94, 2.93], "O104": [12.51, 7.45, 9.48]}}, {"charge": "+1", "unpaired_electrons": 1, "carriers": "bound", "correction_included_in_hse06_ev": 0.02, "atoms_with_most_spin": [{"atom": "O99", "spin": 0.73, "bonds": "La at 2.55, La at 2.63, La at 2.71, La at 2.97, La at 3.16 Å"}, {"atom": "O66", "spin": 0.24, "bonds": "La at 2.36, La at 2.41, La at 2.46, La at 2.49 Å"}], "other_minima": [{"uncorrected_energy_over_this_in_hse06_ev": 0.13, "unpaired_electrons": 1}, {"uncorrected_energy_over_this_in_hse06_ev": 0.69, "unpaired_electrons": 1}], "unpaired_electrons_tried_in_either_method": [1], "starts": {"HSE06": 6, "r²SCAN": 23}, "largest_force_ev_per_angstrom": 0.019, "relaxed_positions_of_atoms_that_moved_over_0.15_angstrom": {"La2": [9.42, 11.96, 9.74], "La3": [10.64, 8.32, 3.84], "La4": [7.33, 8.78, 5.24], "La7": [1.76, 6.71, 2.24], "La8": [3.24, 9.15, 10.95], "La9": [10.45, 8.39, 9.49], "La10": [2.15, 11.84, 0.96], "La12": [0.3, 1.06, 6.39], "La13": [2.43, 2.21, 9.67], "La14": [10.83, 0.91, 3.38], "La15": [6.06, 11.68, 11.28], "La16": [8.15, 11.31, 2.59], "La17": [5.26, 6.34, 12.29], "La18": [8.74, 6.09, 6.98], "La19": [6.36, 2.39, 9.14], "La20": [6.83, 8.74, 8.85], "La21": [10.76, 5.86, 0.44], "La22": [4.8, 9.21, 2.16], "La23": [4.64, 5.55, 8.51], "La25": [4.69, 12.63, 3.51], "La27": [11.56, 10.06, 0.8], "La28": [1.65, 5.69, 10.32], "La29": [0.63, 11.6, 9.75], "La30": [7.35, 2.42, 2.86], "La31": [8.25, 8.65, 12.37], "La32": [7.88, 5.98, 2.87], "La33": [10.59, 10.74, 6.45], "La34": [8.81, 2.37, 6.32], "La35": [1.44, 3.35, 1.42], "La36": [8.14, 5.22, 10.59], "La37": [11.07, 4.06, 8.83], "La38": [4.16, 2.49, 6.16], "La39": [4.63, 2.6, 0.36], "La40": [7.04, 12.05, 6.25], "La41": [10.91, 1.97, 12.19], "O43": [3.04, 7.94, 3.75], "O44": [5.97, 4.3, 10.67], "O45": [0.75, 1.12, 11.15], "O46": [8.67, 6.18, 12.66], "O47": [6.52, 6.52, 7.78], "O48": [11.04, 5.02, 6.59], "O49": [-0.03, 11.54, 5.23], "O50": [9.67, 6.22, 9.15], "O52": [5.63, 9.32, 6.77], "O53": [8.45, 3.74, 8.28], "O54": [4.23, 3.27, 8.38], "O55": [2.68, 3.68, 11.45], "O56": [3.83, 4.92, 5.77], "O57": [13.24, 5.51, 4.06], "O58": [6.9, 7.31, 10.76], "O60": [6.46, 1.89, 6.83], "O61": [5.88, 0.95, 1.67], "O62": [1.78, 2.7, 5.87], "O63": [5.96, 6.98, 4.39], "O64": [1.35, 10.36, 11.66], "O65": [6.81, 10.27, 0.97], "O66": [5.02, 10.09, 9.71], "O67": [8.05, 0.87, 4.47], "O68": [4.7, 12.5, 5.93], "O71": [4.18, 10.76, 12.42], "O72": [0.68, 5.44, 0.41], "O73": [6.31, 7.46, 1.59], "O74": [3.75, 6.73, 10.33], "O76": [9.19, 10.17, 4.7], "O77": [1.9, 0.4, 8.12], "O78": [5.11, 2.64, 4.0], "O79": [1.01, 4.03, 8.75], "O80": [11.3, 1.76, 8.37], "O81": [6.3, 4.35, 1.89], "O82": [6.32, 10.73, 3.93], "O83": [7.89, 13.23, 10.72], "O84": [10.41, 4.05, 11.18], "O85": [0.08, 11.43, 2.03], "O86": [4.51, 1.42, 10.72], "O87": [12.07, 9.02, 5.71], "O89": [8.49, 9.88, 10.27], "O90": [8.54, 4.01, 4.29], "O91": [9.55, 9.5, 2.0], "O92": [9.58, 13.37, 1.98], "O93": [10.48, 8.06, -0.35], "O95": [2.63, 6.69, 7.45], "O96": [10.95, 2.34, 5.19], "O97": [2.88, 1.52, 1.63], "O98": [11.09, 12.13, 11.39], "O99": [6.31, 11.66, 8.66], "O100": [9.16, 12.38, 7.43], "O101": [3.49, 7.69, 0.85], "O102": [3.13, 10.97, 2.99], "O104": [12.6, 7.55, 9.5], "O105": [8.75, 8.58, 7.4]}}, {"charge": "0", "unpaired_electrons": 0, "lowest_of_the_charges_tried_at_fermi_levels": "above 1.39 eV", "unpaired_electrons_tried_in_either_method": [0], "starts": {"HSE06": 2, "r²SCAN": 12}, "largest_force_ev_per_angstrom": 0.007, "relaxed_positions_of_atoms_that_moved_over_0.15_angstrom": {"La2": [9.36, 11.94, 9.8], "La3": [10.66, 8.36, 3.85], "La4": [7.35, 8.87, 5.22], "La7": [1.74, 6.74, 2.28], "La8": [3.2, 9.1, 10.97], "La9": [10.38, 8.37, 9.4], "La10": [2.14, 11.85, 0.92], "La12": [0.35, 1.11, 6.32], "La13": [2.43, 2.2, 9.64], "La14": [10.75, 0.94, 3.39], "La15": [5.99, 11.58, 11.12], "La16": [8.1, 11.35, 2.48], "La17": [5.23, 6.3, 12.3], "La18": [8.64, 6.07, 6.93], "La19": [6.32, 2.2, 9.01], "La20": [6.76, 8.65, 8.84], "La21": [10.76, 5.89, 0.41], "La22": [4.81, 9.21, 2.14], "La23": [4.68, 5.48, 8.66], "La24": [11.05, 4.57, 4.2], "La25": [4.68, 12.62, 3.52], "La26": [1.5, 4.95, 6.24], "La27": [11.53, 10.1, 0.79], "La29": [0.62, 11.57, 9.73], "La30": [7.36, 2.45, 3.0], "La31": [8.23, 8.63, 12.32], "La33": [10.62, 10.84, 6.43], "La34": [9.01, 2.38, 6.44], "La35": [1.47, 3.35, 1.31], "La36": [8.12, 5.09, 10.6], "La37": [11.05, 4.14, 8.82], "La38": [4.18, 2.54, 6.1], "La39": [4.73, 2.49, 0.32], "La40": [7.04, 12.17, 6.4], "La41": [10.93, 1.97, 12.24], "O43": [3.06, 7.92, 3.8], "O44": [5.92, 4.24, 10.67], "O45": [0.75, 1.13, 11.1], "O46": [8.68, 6.18, 12.63], "O47": [6.34, 6.56, 7.64], "O48": [10.76, 4.94, 6.59], "O49": [0.0, 11.58, 5.19], "O50": [9.57, 6.21, 9.13], "O51": [10.37, 6.25, 2.62], "O52": [5.68, 9.44, 6.78], "O53": [8.39, 3.7, 8.4], "O54": [4.23, 3.23, 8.35], "O55": [2.68, 3.72, 11.39], "O56": [3.81, 4.97, 5.7], "O57": [13.13, 5.73, 4.21], "O58": [6.83, 7.17, 10.71], "O60": [6.57, 2.08, 6.63], "O61": [5.93, 0.94, 1.74], "O62": [1.81, 2.76, 5.81], "O63": [5.98, 7.05, 4.37], "O64": [1.31, 10.37, 11.64], "O65": [6.79, 10.26, 0.89], "O66": [4.96, 9.9, 9.73], "O67": [8.37, 0.92, 4.51], "O68": [4.67, 12.54, 5.89], "O69": [12.63, 8.98, 2.65], "O71": [4.14, 10.73, 12.39], "O72": [0.68, 5.47, 0.39], "O73": [6.3, 7.46, 1.54], "O74": [3.7, 6.69, 10.39], "O76": [9.25, 10.17, 4.69], "O77": [1.85, 0.41, 8.12], "O78": [5.09, 2.67, 3.95], "O79": [1.01, 4.02, 8.71], "O80": [11.17, 1.9, 8.12], "O81": [6.31, 4.36, 1.88], "O82": [6.31, 10.72, 3.84], "O83": [7.84, 13.2, 10.81], "O84": [10.44, 4.07, 11.17], "O85": [-0.06, 11.62, 1.82], "O86": [4.42, 1.33, 10.75], "O89": [8.36, 9.87, 10.23], "O90": [8.57, 4.12, 4.22], "O91": [9.51, 9.51, 1.95], "O92": [9.52, 13.45, 1.95], "O93": [10.44, 8.09, -0.43], "O95": [2.67, 6.69, 7.52], "O97": [2.91, 1.51, 1.58], "O98": [11.07, 12.14, 11.36], "O99": [6.18, 12.19, 8.54], "O100": [9.17, 12.42, 7.53], "O101": [3.48, 7.68, 0.89], "O102": [3.09, 10.98, 2.97], "O104": [12.51, 7.45, 9.36], "O105": [8.7, 8.53, 7.4]}}]}